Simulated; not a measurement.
{"formula": "Tl3(CO3)F", "space_group": "P6_3/m", "property": "electric field gradients and quadrupole couplings", "method": {"name": "r²SCAN", "program": "dft", "known_error": "In our tests on 74 crystals, 83 quadrupole couplings of various elements lay typically 10% from the measured ones, and within 25% four times in five, though small ones can be far off."}, "notes": ["The gradients are for atoms at rest. Vzz is the tensor's principal value of largest size. A coupling is the size of eQVzz/h, for the isotope's tabulated quadrupole moment Q (Stone, IAEA, INDC(NDS)-0833, 2021).", "Spin–orbit coupling is left out, which can move the gradients at and beside Tl. In our tests it moved some heavy elements' by next to nothing, and Bi's in Bi₂Se₃ by over half.", "We haven't compared a gradient at Tl with measurement, so the known error doesn't cover it.", "The remaining notes are on the crystal's structure and ground state.", "The gap in r²SCAN is typically 20 to 30% too narrow, by our tests.", "With spin–orbit coupling a gap in r²SCAN is usually too narrow, so it needn't be nearer the real one than the gap without."], "caution": "Some of these results are doubtful; see the notes after them.", "values": {"sites": {"Tl": {"Vzz_1e21_V_per_m2": -13.0, "asymmetry": 0.95}, "C": {"Vzz_1e21_V_per_m2": 2.99, "asymmetry": 0.0}, "O": {"Vzz_1e21_V_per_m2": 11.0, "asymmetry": 0.85, "Vzz_axis": "at right angles to c (towards a neighbouring C)", "isotope": "17O", "quadrupole_coupling_size_MHz": 6.82, "highest_NQR_line_MHz": 1.85}, "F": {"Vzz_1e21_V_per_m2": -1.75, "asymmetry": 0.0}}}, "structure": {"cell": {"a": 7.516, "c": 6.011}, "sites": [["Tl", "6h", 0.3367, 0.0848, 0.25], ["C", "2c", "1/3", "2/3", 0.25], ["O", "6h", 0.1732, 0.6879, 0.25], ["F", "2b", 0, 0, 0]], "relaxed_in": "r²SCAN", "starting_structure": "a calculated one from the Materials Project"}, "ground_state": {"method": "r²SCAN", "program": "dft", "energy_above_hull_meV_per_atom": 6, "magnetic_order": "none"}, "notes_on_the_results": {"notes": ["By Löwdin's projections, O's p orbital along the axis of Vzz holds 1.43 electrons, and the two across it 1.70 each on average. These counts move charge from anions to cations, so they compare only between sites with like neighbours, and to about 0.03 electron. In our tests such counts followed large changes of a gradient, but not always those of about 10%.", "Where the asymmetry is near 1, Vzz's sign and axis say little.", "The remaining notes are on the crystal's structure and ground state.", "The crystal's relaxation began in space group P2_1/m with 16 atoms in the primitive cell, and ended within 0.03 Å of the higher symmetry of space group P6_3/m."]}, "run_times": {"this_property": ["r²SCAN single point with electric field gradients (16 atoms, 120 k-points): 15 s on 4 vCPUs (AMD EPYC).", "r²SCAN single point (16 atoms, 120 k-points): 26 s on 4 vCPUs (AMD EPYC).", "Together these used 2.7 vCPU-minutes."]}}